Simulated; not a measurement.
{"formula": "C11H14BCoF4", "space_group": "Cc", "property": "orbital make-up of the electronic states", "method": {"name": "r²SCAN+rVV10, with Löwdin's projections of the states", "program": "our DFT code", "known_error": "In our tests on 61 crystals, our DFT code and VASP agreed within 0.05 eV on a centre and 1 point on a share nine times in ten, but another choice of orbitals often changes a share by 10 to 60% of itself, and typically moves a centre by 0.1 eV, or by 0.3 for an early metal's d and 0.7 for a metal's p."}, "notes": ["Our DFT code projects the states on free atoms' orbitals, made orthogonal by Löwdin's method, and our own script averages over energy, so counts and shares are approximate.", "A shell's centre is the mean energy of the middle 80% of its filled states, over all its element's atoms, and its marks are the means around their 10% and 90% points. Its count includes its share of the bonds, so a formally empty shell has one too.", "What a shell has below the lowest energy that is counted, as in the 2s bands of N, O and F, is left out, so its count can be short.", "Energies are from the valence-band top, and states are counted down to −12 eV. A shell may have gaps between its marks, so its centre is a mean and needn't be a level. Weight in a distant band can pull a mark far out, and the centre too.", "The shares of the highest filled and the lowest empty state are means over any states that are degenerate with them. Those within 0.3 eV can differ, since a flatter band nearby can outweigh that state.", "The rest of the states lies in shells that aren't named, such as most elements' outer s, or in no orbital, as between the atoms. Most metals' empty p shells aren't projected on, so their neighbours' counts and shares take in part of that weight.", "The remaining notes are on the crystal's structure and ground state.", "In a crystal of molecules, the gap in r²SCAN+rVV10 was typically 35 to 45% narrower than by G₀W₀ in our tests."], "structure": {"cell": {"a": 7.644, "b": 11.263, "c": 13.224, "beta": 99.22}, "sites": [["Co", "4a", 0.0023, 0.2159, 0.0038], ["B", "4a", 0.168, 0.4796, 0.7372], ["C", "4a", 0.036, 0.0552, 0.071], ["C", "4a", 0.0712, 0.0469, 0.969], ["C", "4a", 0.111, 0.1415, 0.1423], ["C", "4a", 0.1541, 0.1282, 0.8072], ["C", "4a", 0.171, 0.1315, 0.9217], ["C", "4a", 0.2528, 0.2497, 0.4218], ["C", "4a", 0.252, 0.243, 0.529], ["C", "4a", 0.261, 0.2256, 0.9792], ["C", "4a", 0.3771, 0.154, 0.5708], ["C", "4a", 0.3804, 0.1674, 0.3974], ["C", "4a", 0.4563, 0.1071, 0.4895], ["H", "4a", 0.0588, 0.4595, 0.9963], ["H", "4a", 0.0413, 0.1555, 0.2066], ["H", "4a", 0.0254, 0.0951, 0.7706], ["H", "4a", 0.1789, 0.2155, 0.7769], ["H", "4a", 0.178, 0.3119, 0.3696], ["H", "4a", 0.1761, 0.2984, 0.5728], ["H", "4a", 0.2504, 0.1615, 0.1569], ["H", "4a", 0.2565, 0.068, 0.7881], ["H", "4a", 0.2968, 0.2997, 0.9343], ["H", "4a", 0.3468, 0.2117, 0.0512], ["H", "4a", 0.4102, 0.1298, 0.6504], ["H", "4a", 0.4189, 0.1542, 0.3231], ["H", "4a", 0.422, 0.4948, 0.5871], ["H", "4a", 0.4905, 0.5145, 0.4181], ["F", "4a", 0.0499, 0.4092, 0.6697], ["F", "4a", 0.0754, 0.4709, 0.3103], ["F", "4a", 0.2365, 0.4296, 0.1831], ["F", "4a", 0.3067, 0.408, 0.7858]], "relaxed_in": "r²SCAN+rVV10", "starting_structure": "a measured one from the Crystallography Open Database"}, "values": {"filled_shells": {"Co 3d": {"electrons_per_atom": 7.5, "centre_eV": -0.96, "lower_mark_eV": -3.4, "upper_mark_eV": -0.1}, "B 2p": {"electrons_per_atom": 0.8, "centre_eV": -6.45, "lower_mark_eV": -6.6, "upper_mark_eV": -5.6}, "C 2p": {"electrons_per_atom": 2.9, "centre_eV": -4.39, "lower_mark_eV": -8.1, "upper_mark_eV": -1.2}, "H 1s": {"electrons_per_atom": 0.6, "centre_eV": -5.41, "lower_mark_eV": -8.7, "upper_mark_eV": -2.7}, "F 2p": {"electrons_per_atom": 5.6, "centre_eV": -4.19, "lower_mark_eV": -7.0, "upper_mark_eV": -2.6}}, "shares_within_0.3_eV_of_the_valence_band_top_percent": {"Co 3d": 66, "C 2p": 29, "H 1s": 3, "the rest": 2}, "shares_within_0.3_eV_of_the_conduction_band_bottom_percent": {"C 2p": 51, "Co 3d": 45, "H 1s": 1, "the rest": 3}, "shares_of_the_highest_filled_state_percent": {"Co 3d": 59, "C 2p": 36, "H 1s": 3, "the rest": 2}, "shares_of_the_lowest_empty_state_percent": {"C 2p": 48, "Co 3d": 47, "H 1s": 1, "the rest": 3}}, "ground_state": {"method": "r²SCAN+rVV10", "program": "our DFT code", "energy_above_hull_meV_per_atom": 113, "magnetic_order": "none"}, "notes_on_the_results": {"notes": ["The remaining notes are on the crystal's structure and ground state.", "Its volume ends 8% smaller than in the measured structure from which it began. The calculation leaves out thermal and zero-point expansion."]}, "run_times": {"this_property": ["Our DFT code, r²SCAN+rVV10 single point with density of states (62 atoms, 48 k-points, 405-point k-mesh for the density of states): 4.5 min on 16 vCPUs (Intel Xeon)."]}}